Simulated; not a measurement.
{"material": "amorphous SiO₂/largely crystalline HfO₂ with an oxide layer of 75% Lu and 25% Rb", "family": "dipole layers between amorphous silica and largely crystalline hafnia", "design": {"dopant": "Rb", "codopant": "Lu", "share": 75}, "added_cations_1e14_per_cm2": {"Lu": 5.44, "Rb": 1.81}, "method": "Learned potentials made this structure. NEP89 quenched the two films, and PET-MAD relaxed them, and then, with every mass set to 25 u, melted the middle of the stack at 5000 K, held it at 3200 K for 4.5 ps, cooled it to 1400 K in 9 ps and then to 100 K, and relaxed it. r²SCAN at 500 eV (PAW, Γ point, dipole correction) then relaxed it for up to 12 steps, towards 0.12 eV/Å. Atoms tagged 0 stayed where the potentials put them, and those tagged 2 moved as one body. The undoped stacks' and crystalline oxides' values were calculated beforehand in the DFT code, with the same PAW files. A threshold shift is the vacuum step of a blank, which is the same stack with a layer of HfO₂, less this stack's.", "check_against_measurements": "This method missed its check: for six elements, differences between mean shifts were 0.32 V off, where 0.25 was allowed and predicting no change gives 0.44. That supports a large change's direction, and not its size. The other quantities are unchecked. No measured shift was compared for Lu. No measured shift was compared for Rb.", "limits": "There is no silicon channel, gate metal or fixed charge, and the layer was put at the interface by hand. The potentials have no explicit long-range electrostatics. PET-MAD's energies favour large dipoles more than r²SCAN's do, so it probably exaggerates differences between layers. The slab's free faces can set its gap. The melt's height is fixed by an assumed volume for each oxide, which the added thickness mostly repeats.", "note": "This is one small glass. Its step scatters from glass to glass by 0.6 to 1.2 V, depending on the layer, so only the mean of many is a prediction. A state's shares are as the DFT code divides it among the atoms, and another division would give other shares.", "zero_of_the_shifts": "The blank only adds HfO₂ to HfO₂, which should shift nothing, yet its vacuum step lies 0.26 ± 0.05 V from that of the stack with no layer, for an unknown cause. So the zero of these shifts is unsure by about that much, and those from the blank were mostly more negative than the measured ones.", "threshold_shift_of_all_cells_V": {"mean": -0.663, "standard_error": 0.092, "cells": 127, "mean_from_the_stack_with_no_layer": -0.401}, "r2SCAN": {"vacuum_step_hafnia_less_silica_eV": -0.117, "slab_gap_eV": 3.702, "highest_filled_state_shares": {"Si": 0.0, "O": 0.86, "Hf": 0.02, "Lu": 0.11, "Rb": 0.0}, "lowest_empty_state_shares": {"Si": 0.26, "O": 0.68, "Hf": 0.0, "Lu": 0.01, "Rb": 0.05}, "threshold_shift_V": -1.796, "largest_force_left_eV_per_angstrom": 0.067, "dopants": {"Lu": {"effective_coordination_number": 5.23, "oxygen_bond_angstrom": 2.21, "share_of_its_oxygens_on_Si": 0.64, "share_of_its_oxygens_on_Hf": 0.5}, "Rb": {"effective_coordination_number": 6.95, "oxygen_bond_angstrom": 3.124, "share_of_its_oxygens_on_Si": 0.76, "share_of_its_oxygens_on_Hf": 0.29}}, "Si_O_Si_bridges": 39, "oxygens_on_one_Si": 19, "O_O_bonds": 0}, "structure_from_the_learned_potentials": {"cell_angstrom": [10.5, 10.5, 29.0], "elements": "Si Si O O O O Si Si O Si Si Si O O Si O O O O O Si Si Si O Si Si O O Si Si O Si O O O O O Si Si O O O O O O O O O O O Si O Si O O O Si O O O Si O O O O O O O O Si Si O O O O O O O O Hf Hf O Hf Hf O O Hf O O Hf Hf O O O Hf O O O O O O O Hf O O Hf Hf Hf Hf O O Hf Hf O O O Hf Hf O O O O O O Hf O O Hf Hf O O O O Hf O O Hf O O O Hf O Hf O O Lu Lu O Rb Lu Lu O O O O O Lu Lu Rb O O O", "tags": "010100010111011111010101011000001110111100011011101101011010000110011010122222112222222112211212121211111112222112212221112122121212211111221111111111111111111111", "positions_angstrom": [[0.085, 1.847, 6.32], [1.142, 8.385, 9.472], [5.733, 1.923, 8.982], [8.056, 4.492, 18.126], [9.48, 2.924, 5.688], [9.494, 8.159, 6.26], [8.336, 3.964, 6.315], [1.475, 10.499, 11.603], [6.788, 7.422, 6.03], [3.365, 3.873, 11.432], [6.932, 0.903, 9.603], [3.22, 1.683, 13.253], [6.843, 3.628, 5.741], [9.276, 6.968, 12.573], [9.079, 7.922, 11.305], [1.749, 3.707, 11.375], [7.582, 7.621, 10.641], [3.699, 7.56, 13.718], [8.656, 5.58, 6.211], [0.354, 7.46, 15.239], [0.212, 9.227, 6.611], [0.31, 2.9, 11.4], [4.4, 2.756, 8.587], [3.921, 0.707, 14.328], [8.275, 7.118, 6.692], [6.913, 8.188, 9.264], [1.855, 9.544, 10.334], [4.267, 8.167, 5.248], [3.259, 9.254, 5.998], [3.869, 7.798, 8.367], [1.657, 8.867, 5.887], [5.261, 3.991, 6.002], [0.929, 2.43, 16.473], [10.346, 4.983, 15.339], [2.31, 5.394, 14.114], [4.216, 2.88, 5.377], [6.498, 9.744, 13.094], [7.721, 0.024, 12.449], [9.823, 6.376, 15.972], [3.88, 3.474, 9.939], [1.594, 2.156, 5.77], [10.28, 0.24, 6.124], [2.362, 7.375, 8.795], [5.276, 7.876, 9.335], [1.641, 6.723, 12.096], [8.092, 7.309, 8.312], [8.348, 1.497, 9.139], [4.06, 2.92, 12.567], [7.044, 0.946, 11.231], [3.715, 9.208, 7.569], [9.358, 5.461, 18.778], [8.772, 9.194, 16.165], [5.203, 6.975, 5.927], [8.257, 6.718, 15.573], [8.313, 3.641, 7.896], [8.853, 9.455, 11.825], [7.578, 8.064, 16.265], [0.012, 2.103, 7.921], [10.123, 3.458, 12.758], [4.516, 6.73, 7.367], [3.172, 1.799, 6.048], [5.078, 5.465, 5.302], [3.427, 1.845, 7.658], [0.478, 1.296, 11.24], [9.884, 3.446, 10.13], [3.462, 0.288, 5.491], [4.916, 3.97, 7.614], [7.876, 0.688, 18.127], [6.94, 9.827, 9.095], [9.313, 2.744, 8.789], [2.953, 6.341, 12.912], [0.502, 9.185, 8.229], [0.314, 2.296, 19.83], [4.248, 4.168, 21.939], [1.771, 2.413, 23.697], [4.58, 5.918, 23.751], [9.83, 2.411, 23.751], [1.771, 5.916, 23.697], [0.934, 9.593, 12.765], [9.058, 9.586, 18.261], [3.137, 9.415, 22.224], [7.02, 9.417, 23.695], [5.725, 7.664, 23.325], [0.474, 4.16, 23.326], [4.248, 0.666, 21.94], [1.72, 7.666, 21.738], [0.473, 7.662, 23.325], [8.712, 2.468, 16.17], [2.364, 7.647, 17.979], [0.476, 0.661, 23.326], [8.388, 9.414, 22.223], [5.225, 4.141, 18.104], [2.771, 9.388, 20.033], [9.5, 0.663, 21.939], [4.052, 2.426, 18.404], [6.97, 7.662, 21.738], [3.665, 2.494, 16.358], [1.771, 9.413, 23.697], [0.627, 0.165, 15.209], [7.022, 5.917, 23.698], [7.588, 7.969, 17.917], [2.565, 0.652, 18.041], [6.714, 4.151, 19.609], [5.546, 2.438, 19.882], [5.097, 0.65, 18.124], [1.389, 7.558, 19.694], [1.358, 4.022, 19.7], [3.136, 5.918, 22.224], [5.723, 0.664, 23.326], [4.579, 9.414, 23.75], [7.018, 2.413, 23.695], [2.351, 0.9, 15.948], [6.594, 0.712, 19.65], [9.831, 5.912, 23.748], [1.72, 4.165, 21.741], [3.396, 9.431, 16.188], [8.387, 2.411, 22.225], [8.387, 5.912, 22.223], [4.577, 2.418, 23.752], [8.05, 9.397, 20.064], [2.833, 2.369, 20.079], [8.709, 0.707, 13.553], [9.498, 4.16, 21.94], [8.094, 2.477, 19.983], [3.137, 2.417, 22.223], [6.97, 0.664, 21.739], [10.381, 0.58, 18.043], [5.722, 4.166, 23.327], [9.353, 2.376, 18.002], [6.967, 4.166, 21.741], [8.248, 5.982, 19.999], [1.72, 0.667, 21.739], [9.498, 7.663, 21.936], [6.534, 7.712, 19.646], [5.628, 5.899, 19.875], [4.959, 7.651, 18.206], [3.98, 9.429, 18.342], [2.627, 4.133, 18.172], [4.249, 7.666, 21.937], [9.83, 9.412, 23.75], [1.277, 0.564, 19.601], [0.194, 9.162, 19.533], [4.04, 5.826, 18.398], [5.491, 9.433, 19.877], [2.863, 0.77, 11.958], [10.108, 2.097, 14.715], [2.245, 4.048, 15.939], [10.328, 7.771, 10.239], [6.419, 3.878, 15.607], [2.536, 7.482, 15.776], [0.252, 5.562, 13.209], [2.829, 5.934, 20.086], [1.998, 2.308, 14.133], [9.838, 6.584, 17.599], [0.22, 5.901, 19.836], [3.562, 5.799, 16.42], [9.951, 9.306, 14.179], [4.914, 9.271, 14.312], [6.803, 4.829, 10.755], [6.16, 8.399, 15.686], [10.357, 4.18, 18.303], [3.865, 5.369, 11.873]]}, "structure_after_r2SCAN": {"cell_angstrom": [10.5, 10.5, 29.0], "elements": "Si Si O O O O Si Si O Si Si Si O O Si O O O O O Si Si Si O Si Si O O Si Si O Si O O O O O Si Si O O O O O O O O O O O Si O Si O O O Si O O O Si O O O O O O O O Si Si O O O O O O O O Hf Hf O Hf Hf O O Hf O O Hf Hf O O O Hf O O O O O O O Hf O O Hf Hf Hf Hf O O Hf Hf O O O Hf Hf O O O O O O Hf O O Hf Hf O O O O Hf O O Hf O O O Hf O Hf O O Lu Lu O Rb Lu Lu O O O O O Lu Lu Rb O O O", "tags": "010100010111011111010101011000001110111100011011101101011010000110011010122222112222222112211212121211111112222112212221112122121212211111221111111111111111111111", "positions_angstrom": [[0.085, 1.847, 6.32], [1.135, 8.366, 9.464], [5.733, 1.923, 8.982], [7.854, 4.459, 17.979], [9.48, 2.924, 5.688], [9.494, 8.159, 6.26], [8.336, 3.964, 6.315], [1.453, 10.506, 11.543], [6.788, 7.422, 6.03], [3.342, 3.841, 11.404], [6.929, 0.908, 9.597], [3.223, 1.626, 13.152], [6.843, 3.628, 5.741], [9.309, 7.154, 12.601], [9.07, 7.983, 11.249], [1.733, 3.682, 11.341], [7.57, 7.591, 10.639], [3.672, 7.524, 13.553], [8.656, 5.58, 6.211], [0.296, 7.283, 15.108], [0.212, 9.227, 6.611], [0.288, 2.897, 11.39], [4.4, 2.756, 8.587], [3.908, 0.617, 14.195], [8.275, 7.118, 6.692], [6.91, 8.189, 9.272], [1.847, 9.545, 10.287], [4.267, 8.167, 5.248], [3.259, 9.254, 5.998], [3.869, 7.798, 8.367], [1.657, 8.867, 5.887], [5.261, 3.991, 6.002], [0.935, 2.293, 16.345], [10.391, 4.808, 15.278], [2.274, 5.384, 13.972], [4.216, 2.88, 5.377], [6.515, 9.662, 12.986], [7.703, 0.022, 12.378], [9.811, 6.19, 15.894], [3.862, 3.472, 9.911], [1.594, 2.156, 5.77], [10.28, 0.24, 6.124], [2.362, 7.375, 8.795], [5.272, 7.874, 9.333], [1.61, 6.677, 11.936], [8.092, 7.309, 8.312], [8.348, 1.488, 9.118], [4.064, 2.894, 12.519], [7.007, 1.001, 11.219], [3.715, 9.208, 7.569], [9.199, 5.321, 18.667], [8.68, 8.962, 16.014], [5.203, 6.975, 5.927], [8.24, 6.447, 15.464], [8.313, 3.641, 7.896], [8.832, 9.55, 11.611], [7.518, 7.799, 16.11], [0.012, 2.103, 7.921], [10.079, 3.472, 12.724], [4.516, 6.73, 7.367], [3.172, 1.799, 6.048], [5.078, 5.465, 5.302], [3.427, 1.845, 7.658], [0.445, 1.298, 11.199], [9.874, 3.461, 10.117], [3.462, 0.288, 5.491], [4.916, 3.97, 7.614], [7.709, 0.474, 17.979], [6.932, 9.825, 9.098], [9.313, 2.744, 8.789], [2.92, 6.319, 12.765], [0.502, 9.185, 8.229], [0.171, 2.108, 19.695], [4.088, 3.998, 21.785], [1.611, 2.242, 23.543], [4.42, 5.747, 23.597], [9.67, 2.24, 23.598], [1.611, 5.745, 23.544], [0.913, 9.588, 12.693], [8.918, 9.392, 18.117], [2.977, 9.244, 22.07], [6.86, 9.246, 23.542], [5.565, 7.493, 23.172], [0.314, 3.989, 23.173], [4.088, 0.495, 21.786], [1.56, 7.495, 21.584], [0.313, 7.491, 23.171], [8.622, 2.367, 16.13], [2.252, 7.487, 17.818], [0.316, 0.49, 23.173], [8.228, 9.243, 22.07], [5.081, 3.989, 17.979], [2.609, 9.21, 19.885], [9.34, 0.492, 21.785], [3.923, 2.275, 18.27], [6.81, 7.491, 21.584], [3.619, 2.353, 16.233], [1.611, 9.242, 23.543], [0.556, 0.051, 15.134], [6.862, 5.746, 23.544], [7.474, 7.748, 17.758], [2.426, 0.461, 17.887], [6.554, 4.012, 19.463], [5.407, 2.273, 19.737], [4.95, 0.484, 17.992], [1.246, 7.376, 19.538], [1.202, 3.855, 19.549], [2.977, 5.746, 22.07], [5.563, 0.493, 23.172], [4.419, 9.243, 23.597], [6.858, 2.242, 23.542], [2.296, 0.768, 15.815], [6.423, 0.524, 19.499], [9.671, 5.741, 23.595], [1.56, 3.994, 21.587], [3.386, 9.285, 16.039], [8.227, 2.24, 22.071], [8.228, 5.741, 22.07], [4.417, 2.247, 23.598], [7.894, 9.206, 19.904], [2.676, 2.208, 19.918], [8.679, 0.66, 13.504], [9.338, 3.989, 21.786], [7.942, 2.326, 19.807], [2.977, 2.246, 22.07], [6.81, 0.493, 21.586], [10.218, 0.412, 17.92], [5.562, 3.995, 23.174], [9.164, 2.166, 17.991], [6.808, 3.995, 21.587], [8.101, 5.844, 19.885], [1.56, 0.496, 21.585], [9.338, 7.492, 21.783], [6.395, 7.543, 19.496], [5.465, 5.744, 19.753], [4.845, 7.493, 18.054], [3.842, 9.258, 18.208], [2.476, 4.013, 18.018], [4.089, 7.495, 21.783], [9.67, 9.241, 23.597], [1.135, 0.377, 19.446], [0.043, 8.97, 19.367], [3.908, 5.676, 18.267], [5.33, 9.26, 19.742], [2.858, 0.774, 11.824], [10.044, 2.061, 14.693], [2.216, 3.916, 15.771], [10.3, 7.747, 10.184], [6.396, 3.932, 15.53], [2.5, 7.341, 15.633], [0.217, 5.603, 13.156], [2.676, 5.78, 19.938], [1.97, 2.222, 13.997], [9.79, 6.441, 17.51], [0.069, 5.73, 19.735], [3.524, 5.657, 16.273], [9.888, 9.228, 14.078], [4.902, 9.172, 14.205], [6.702, 4.842, 10.627], [6.124, 8.065, 15.446], [10.136, 3.994, 18.241], [3.867, 5.341, 11.786]]}, "run_times": ["melt and quench of 2 cells with the learned potential PET-MAD, 64 runs (162 atoms): 2,003 to 5,338 s each on 4 vCPUs (AMD EPYC, Intel Xeon).", "r²SCAN relaxation, 128 runs (162 atoms): 145 to 901 s each on 16 vCPUs (AMD EPYC, Intel Xeon).", "HSE06 single point, 4 runs (162 atoms): 586 to 920 s each on 16 vCPUs (AMD EPYC, Intel Xeon)."]}